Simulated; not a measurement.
{"formula": "C17H10Br2F2N6", "space_group": "P2_1/m", "property": "electric field gradients and quadrupole couplings", "method": {"name": "r²SCAN+rVV10", "program": "dft", "known_error": "In our tests on 74 crystals, 83 quadrupole couplings of various elements lay typically 10% from the measured ones, and within 25% four times in five, though small ones can be far off."}, "notes": ["The gradients are for atoms at rest. Vzz is the tensor's principal value of largest size. A coupling is the size of eQVzz/h, for the isotope's tabulated quadrupole moment Q (Stone, IAEA, INDC(NDS)-0833, 2021). A site's number counts its element's sites in the structure's order.", "Our tests had no ²H, and no ¹⁴N in a molecule. Where water or a CH₃, NH₃ or NH₄ group turns, a measured coupling is an average, and can be far smaller.", "The remaining notes are on the crystal's structure and ground state.", "In a crystal of molecules, the gap in r²SCAN+rVV10 was typically 35 to 45% narrower than by G₀W₀ in our tests."], "caution": "Some of these results are doubtful; see the notes after them.", "structure": {"cell": {"a": 4.476, "b": 33.504, "c": 5.572, "beta": 97}, "sites": [["C", "2e", -0.0459, 0.25, 0.4382], ["C", "4f", 0.0051, 0.1037, 0.8228], ["C", "4f", 0.0814, 0.5738, 0.5751], ["C", "4f", 0.0595, 0.0739, 0.6609], ["C", "4f", 0.1989, 0.6337, 0.2514], ["C", "4f", 0.2852, 0.604, 0.6474], ["C", "4f", 0.3475, 0.6341, 0.4868], ["C", "4f", 0.3024, 0.1931, 0.5708], ["C", "4f", 0.4375, 0.1654, 0.4356], ["H", "4f", 0.0372, 0.5503, 0.6994], ["H", "4f", 0.1198, 0.1038, 1.0049], ["H", "4f", 0.2403, 0.6569, 0.1241], ["H", "4f", 0.3985, 0.604, 0.8305], ["H", "4f", 0.3107, 0.1983, 0.7625], ["N", "4f", 0.1208, 0.2141, 0.4037], ["N", "4f", 0.1443, 0.2011, 0.1763], ["N", "4f", 0.3328, 0.1717, 0.1973], ["Br", "4f", 0.3266, 0.0319, 0.769], ["F", "2e", 0.7048, 0.25, 0.2811], ["F", "2e", 0.8847, 0.25, 0.6649]], "relaxed_in": "r²SCAN+rVV10", "starting_structure": "a measured one from the Crystallography Open Database"}, "values": {"sites": {"C1": {"Vzz_1e21_V_per_m2": -1.9, "asymmetry": 0.89}, "C2": {"Vzz_1e21_V_per_m2": 2.67, "asymmetry": 0.2}, "C3": {"Vzz_1e21_V_per_m2": 2.65, "asymmetry": 0.21}, "C4": {"Vzz_1e21_V_per_m2": -3.52, "asymmetry": 0.57}, "C5": {"Vzz_1e21_V_per_m2": 2.86, "asymmetry": 0.06}, "C6": {"Vzz_1e21_V_per_m2": 2.9, "asymmetry": 0.07}, "C7": {"Vzz_1e21_V_per_m2": 2.11, "asymmetry": 0.76}, "C8": {"Vzz_1e21_V_per_m2": -2.77, "asymmetry": 0.28}, "C9": {"Vzz_1e21_V_per_m2": -1.71, "asymmetry": 0.47}, "H1": {"Vzz_1e21_V_per_m2": 2.85, "asymmetry": 0.07, "isotope": "2H", "quadrupole_coupling_size_MHz": 0.197, "highest_NQR_line_MHz": 0.151}, "H2": {"Vzz_1e21_V_per_m2": 2.91, "asymmetry": 0.06, "isotope": "2H", "quadrupole_coupling_size_MHz": 0.201, "highest_NQR_line_MHz": 0.154}, "H3": {"Vzz_1e21_V_per_m2": 2.81, "asymmetry": 0.08, "isotope": "2H", "quadrupole_coupling_size_MHz": 0.194, "highest_NQR_line_MHz": 0.15}, "H4": {"Vzz_1e21_V_per_m2": 2.87, "asymmetry": 0.05, "isotope": "2H", "quadrupole_coupling_size_MHz": 0.198, "highest_NQR_line_MHz": 0.151}, "H5": {"Vzz_1e21_V_per_m2": 2.84, "asymmetry": 0.08, "isotope": "2H", "quadrupole_coupling_size_MHz": 0.197, "highest_NQR_line_MHz": 0.151}, "N1": {"Vzz_1e21_V_per_m2": -7.03, "asymmetry": 0.26, "isotope": "14N", "quadrupole_coupling_size_MHz": 3.47, "highest_NQR_line_MHz": 2.83}, "N2": {"Vzz_1e21_V_per_m2": -8.71, "asymmetry": 0.95, "isotope": "14N", "quadrupole_coupling_size_MHz": 4.3, "highest_NQR_line_MHz": 4.25}, "N3": {"Vzz_1e21_V_per_m2": -9.74, "asymmetry": 0.14, "isotope": "14N", "quadrupole_coupling_size_MHz": 4.81, "highest_NQR_line_MHz": 3.78}, "Br": {"Vzz_1e21_V_per_m2": 73.7, "asymmetry": 0.09, "Vzz_axis": "towards a neighbouring C", "isotope": "79Br", "quadrupole_coupling_size_MHz": 550, "highest_NQR_line_MHz": 275}, "F1": {"Vzz_1e21_V_per_m2": 28.9, "asymmetry": 0.1}, "F2": {"Vzz_1e21_V_per_m2": 28.6, "asymmetry": 0.09}}}, "ground_state": {"method": "r²SCAN+rVV10", "program": "dft", "energy_above_hull_meV_per_atom": 369, "magnetic_order": "none"}, "notes_on_the_results": {"notes": ["Among the atoms of Br, Vzz lies along 2 different directions.", "By Löwdin's projections, Br's p orbital along the axis of Vzz holds 1.20 electrons, and the two across it 1.94 each on average. These counts move charge from anions to cations, so they compare only between sites with like neighbours, and to about 0.03 electron. In our tests such counts followed large changes of a gradient, but not always those of about 10%.", "Where the asymmetry is near 1, Vzz's sign and axis say little."]}, "run_times": {"this_property": ["r²SCAN+rVV10 single point with electric field gradients (74 atoms, 54 k-points): 50 s on 16 vCPUs (Intel Xeon).", "r²SCAN+rVV10 single point (74 atoms, 54 k-points): 82 s on 16 vCPUs (Intel Xeon).", "Together these used 35 vCPU-minutes."]}}